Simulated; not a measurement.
{"material": "amorphous SiO₂/largely crystalline HfO₂ with an oxide layer of 75% Li and 25% Pr", "family": "dipole layers between amorphous silica and largely crystalline hafnia", "design": {"dopant": "Pr", "codopant": "Li", "share": 75}, "added_cations_1e14_per_cm2": {"Li": 5.44, "Pr": 1.81}, "method": "Learned potentials made this structure. NEP89 quenched the two films, and PET-MAD relaxed them, and then, with every mass set to 25 u, melted the middle of the stack at 5000 K, held it at 3200 K for 4.5 ps, cooled it to 1400 K in 9 ps and then to 100 K, and relaxed it. r²SCAN in our DFT code at 500 eV (PAW, Γ point, dipole correction) then relaxed it for up to 12 steps, towards 0.12 eV/Å. Atoms tagged 0 stayed where the potentials put them, and those tagged 2 moved as one body. The undoped stacks' and crystalline oxides' values were calculated beforehand in our DFT code, with the same PAW files. A threshold shift is the vacuum step of a blank, which is the same stack with a layer of HfO₂, less this stack's. The learned potential is poor for open 4f shells, so it melted La in place of Pr, and only the DFT relaxation tells the two apart. There Pr is trivalent, with its 4f electrons held in the core, so their levels are left out of the gap.", "check_against_measurements": "This method missed its check: for six elements, differences between mean shifts were 0.32 V off, where 0.25 was allowed and predicting no change gives 0.44. That supports a large change's direction, and not its size. The other quantities are unchecked. No measured shift was compared for Li. No measured shift was compared for Pr.", "limits": "There is no silicon channel, gate metal or fixed charge, and the layer was put at the interface by hand. The potentials have no explicit long-range electrostatics. PET-MAD's energies favour large dipoles more than r²SCAN's do, so it probably exaggerates differences between layers. The slab's free faces can set its gap. The melt's height is fixed by an assumed volume for each oxide, which the added thickness mostly repeats.", "note": "This is one small glass. Its step scatters from glass to glass by 0.6 to 1.2 V, depending on the layer, so only the mean of many is a prediction. A state's shares are as our DFT code divides it among the atoms, and another division would give other shares.", "caution": "Some of these results are doubtful; see the notes after them.", "zero_of_the_shifts": "The blank only adds HfO₂ to HfO₂, which should shift nothing, yet its vacuum step lies 0.26 ± 0.05 V from that of the stack with no layer, for an unknown cause. So the zero of these shifts is unsure by about that much, and those from the blank were mostly more negative than the measured ones.", "threshold_shift_of_all_cells_V": {"mean": -0.906, "standard_error": 0.068, "cells": 128, "mean_from_the_stack_with_no_layer": -0.641}, "r2SCAN": {"vacuum_step_hafnia_less_silica_eV": -0.258, "slab_gap_eV": 4.304, "highest_filled_state_shares": {"O": 0.92, "Si": 0.0, "Hf": 0.05, "Pr": 0.01, "Li": 0.02}, "lowest_empty_state_shares": {"O": 0.39, "Si": 0.0, "Hf": 0.6, "Pr": 0.0, "Li": 0.01}, "threshold_shift_V": -1.17, "largest_force_left_eV_per_angstrom": 0.118, "dopants": {"Li": {"effective_coordination_number": 3.09, "oxygen_bond_angstrom": 1.965, "share_of_its_oxygens_on_Si": 0.47, "share_of_its_oxygens_on_Hf": 0.63}, "Pr": {"effective_coordination_number": 6.12, "oxygen_bond_angstrom": 2.452, "share_of_its_oxygens_on_Si": 0.38, "share_of_its_oxygens_on_Hf": 0.69}}, "Si_O_Si_bridges": 42, "oxygens_on_one_Si": 12, "O_O_bonds": 0}, "structure_from_the_learned_potentials": {"cell_angstrom": [10.5, 10.5, 28.0], "elements": "O Si Si Si O O O Si O O O Si Si O Si O Si Si Si O Si O O Si O O O Si Si O O O O O Si O O Si O O Si O O O O Si O O Si O O O O Si O Si O O O Si Si O O Si O O O O O O O O O O O O O O O Hf O O O Hf O O O Hf O O Hf O Hf O O O O Hf O O O Hf O O Hf O O Hf Hf Hf O O O Hf O Hf O O O O O Hf Hf Hf Hf O O O Hf Hf O O Hf O O O Hf Hf Hf O Hf O O O Pr Li O O Li O Li Li O O O Li Pr Li", "tags": "00111100000110111001000110100110001110100111110011010100111110001101111012212111111212121221211121122221122121122121221212122111122212221121222111111111111111", "positions_angstrom": [[3.377, 3.662, 5.876], [4.443, 4.417, 6.86], [6.851, 6.096, 9.048], [5.243, 1.878, 11.917], [7.53, 6.736, 10.312], [7.382, 6.925, 12.924], [4.053, 10.207, 8.325], [3.452, 9.07, 7.322], [10.32, 10.194, 5.69], [0.429, 7.787, 6.973], [9.6, 4.135, 7.188], [7.769, 0.928, 13.064], [4.344, 0.92, 9.412], [0.727, 4.237, 5.232], [5.424, 9.606, 14.3], [4.87, 0.556, 10.924], [0.949, 7.535, 11.265], [1.226, 7.245, 8.321], [0.24, 4.218, 8.306], [6.359, 3.733, 14.123], [5.361, 7.169, 6.804], [0.87, 9.965, 8.145], [9.397, 2.346, 5.199], [0.367, 8.425, 15.01], [0.511, 1.46, 9.988], [4.699, 8.564, 6.418], [0.538, 7.057, 14.185], [9.644, 3.925, 5.601], [10.428, 0.563, 8.82], [2.517, 7.94, 11.649], [9.322, 10.172, 9.663], [4.219, 6.012, 6.737], [7.773, 5.666, 7.832], [6.551, 6.678, 5.812], [1.827, 1.893, 10.801], [4.83, 3.201, 11.041], [10.147, 4.039, 9.789], [0.819, 9.331, 6.644], [2.149, 0.833, 11.972], [2.749, 7.837, 8.159], [1.814, 3.294, 6.079], [7.615, 9.028, 11.248], [6.864, 1.857, 12.09], [9.074, 0.304, 12.288], [5.952, 8.38, 15.118], [3.924, 7.783, 12.492], [6.019, 4.172, 6.467], [0.948, 5.666, 8.418], [9.134, 9.601, 11.182], [5.243, 7.719, 11.388], [9.992, 1.498, 7.566], [0.75, 5.951, 11.438], [1.41, 1.772, 5.668], [5.18, 3.469, 9.48], [2.364, 9.515, 6.194], [7.235, 5.285, 6.322], [6.708, 10.332, 13.627], [4.013, 6.614, 13.53], [0.766, 7.875, 9.697], [0.211, 4.375, 11.33], [6.941, 7.593, 11.57], [4.112, 3.984, 8.385], [5.928, 7.349, 8.332], [10.37, 1.303, 5.985], [6.189, 4.72, 9.542], [2.969, 1.732, 9.633], [1.483, 3.366, 7.677], [0.702, 7.97, 16.546], [5.493, 1.961, 8.864], [9.662, 4.204, 12.481], [1.561, 3.388, 11.362], [8.346, 4.826, 5.206], [8.984, 9.064, 18.511], [3.354, 5.334, 20.984], [10.353, 0.083, 20.981], [5.002, 3.786, 19.006], [6.853, 7.861, 20.793], [10.36, 5.681, 17.34], [4.187, 9.28, 13.206], [2.952, 8.088, 18.676], [5.181, 6.77, 19.008], [1.539, 1.422, 19.133], [4.418, 1.867, 13.321], [10.354, 3.86, 22.369], [3.498, 9.733, 17.856], [8.602, 2.566, 22.741], [8.544, 1.677, 14.272], [1.604, 1.196, 21.263], [5.127, 1.267, 19.117], [5.103, 7.818, 22.749], [3.354, 3.858, 22.366], [3.823, 1.972, 16.85], [5.105, 1.195, 21.263], [8.481, 3.754, 18.365], [1.568, 6.632, 19.221], [1.151, 9.136, 18.832], [3.352, 2.607, 20.78], [8.454, 5.204, 16.96], [2.664, 4.273, 17.96], [1.607, 5.006, 22.8], [3.354, 0.08, 20.978], [8.604, 6.452, 21.28], [1.603, 2.566, 22.734], [3.317, 6.848, 17.117], [2.753, 0.622, 13.82], [8.604, 10.262, 22.797], [10.354, 5.336, 20.988], [6.765, 2.822, 18.541], [10.353, 9.115, 22.376], [3.23, 2.526, 18.656], [4.153, 4.582, 15.71], [5.104, 2.565, 22.735], [10.346, 2.611, 20.782], [10.242, 0.731, 14.902], [5.104, 5.005, 22.799], [10.375, 7.498, 18.478], [10.345, 7.862, 20.794], [8.601, 7.819, 22.755], [9.459, 9.27, 14.98], [6.852, 2.609, 20.781], [4.573, 0.169, 15.209], [8.603, 1.199, 21.266], [6.993, 7.716, 18.604], [5.106, 6.447, 21.277], [6.855, 3.858, 22.368], [7.389, 6.938, 16.817], [6.381, 9.442, 17.936], [10.262, 8.556, 11.788], [5.011, 0.254, 17.286], [3.354, 9.114, 22.372], [6.856, 5.334, 20.985], [1.605, 10.261, 22.794], [10.344, 0.226, 18.606], [5.103, 10.261, 22.795], [1.601, 7.819, 22.747], [8.606, 5.007, 22.801], [4.459, 5.202, 17.67], [5.303, 2.915, 15.458], [6.854, 9.113, 22.375], [6.333, 4.368, 16.938], [1.604, 6.448, 21.277], [6.855, 0.081, 20.981], [3.351, 7.859, 20.792], [8.603, 6.531, 19.153], [6.091, 6.006, 14.605], [10.098, 3.86, 19.305], [1.4, 1.805, 14.52], [8.6, 1.205, 19.192], [7.521, 10.314, 19.027], [1.348, 9.702, 14.502], [7.774, 8.579, 15.654], [8.357, 3.65, 13.772], [8.617, 5.045, 15.069], [6.475, 1.777, 16.796], [10.279, 0.904, 16.794], [4.514, 8.053, 9.665], [1.67, 5.715, 15.86], [9.411, 5.907, 13.486]]}, "structure_after_r2SCAN": {"cell_angstrom": [10.5, 10.5, 28.0], "elements": "O Si Si Si O O O Si O O O Si Si O Si O Si Si Si O Si O O Si O O O Si Si O O O O O Si O O Si O O Si O O O O Si O O Si O O O O Si O Si O O O Si Si O O Si O O O O O O O O O O O O O O O Hf O O O Hf O O O Hf O O Hf O Hf O O O O Hf O O O Hf O O Hf O O Hf Hf Hf O O O Hf O Hf O O O O O Hf Hf Hf Hf O O O Hf Hf O O Hf O O O Hf Hf Hf O Hf O O O Pr Li O O Li O Li Li O O O Li Pr Li", "tags": "00111100000110111001000110100110001110100111110011010100111110001101111012212111111212121221211121122221122121122121221212122111122212221121222111111111111111", "positions_angstrom": [[3.377, 3.662, 5.876], [4.443, 4.417, 6.86], [6.852, 6.098, 9.047], [5.234, 1.881, 11.923], [7.558, 6.736, 10.294], [7.339, 6.881, 12.9], [4.053, 10.207, 8.325], [3.452, 9.07, 7.322], [10.32, 10.194, 5.69], [0.429, 7.787, 6.973], [9.6, 4.135, 7.188], [7.753, 0.934, 13.048], [4.347, 0.922, 9.417], [0.727, 4.237, 5.232], [5.397, 9.602, 14.257], [4.88, 0.564, 10.921], [0.947, 7.522, 11.261], [1.226, 7.245, 8.321], [0.24, 4.218, 8.306], [6.28, 3.716, 14.103], [5.361, 7.169, 6.804], [0.87, 9.965, 8.145], [9.397, 2.346, 5.199], [0.338, 8.391, 14.988], [0.512, 1.463, 9.978], [4.699, 8.564, 6.418], [0.518, 7.022, 14.162], [9.644, 3.925, 5.601], [10.428, 0.563, 8.82], [2.529, 7.909, 11.608], [9.32, 10.167, 9.655], [4.219, 6.012, 6.737], [7.773, 5.666, 7.832], [6.551, 6.678, 5.812], [1.826, 1.881, 10.804], [4.823, 3.204, 11.041], [10.145, 4.035, 9.786], [0.819, 9.331, 6.644], [2.136, 0.802, 11.955], [2.749, 7.837, 8.159], [1.814, 3.294, 6.079], [7.614, 9.013, 11.249], [6.859, 1.876, 12.076], [9.056, 0.304, 12.269], [5.935, 8.386, 15.078], [3.941, 7.762, 12.447], [6.019, 4.172, 6.467], [0.948, 5.666, 8.418], [9.128, 9.594, 11.176], [5.247, 7.71, 11.33], [9.992, 1.498, 7.566], [0.75, 5.937, 11.416], [1.41, 1.772, 5.668], [5.179, 3.47, 9.483], [2.364, 9.515, 6.194], [7.235, 5.285, 6.322], [6.67, 10.354, 13.593], [4.055, 6.583, 13.464], [0.757, 7.87, 9.692], [0.21, 4.365, 11.33], [6.936, 7.575, 11.551], [4.112, 3.984, 8.385], [5.928, 7.349, 8.332], [10.37, 1.303, 5.985], [6.18, 4.728, 9.539], [2.967, 1.726, 9.632], [1.483, 3.366, 7.677], [0.65, 7.939, 16.53], [5.489, 1.968, 8.858], [9.659, 4.194, 12.482], [1.56, 3.381, 11.358], [8.346, 4.826, 5.206], [8.888, 9.046, 18.453], [3.246, 5.322, 20.948], [10.245, 0.071, 20.945], [4.9, 3.759, 18.978], [6.745, 7.849, 20.757], [10.274, 5.655, 17.331], [4.186, 9.257, 13.149], [2.858, 8.095, 18.655], [5.076, 6.755, 18.992], [1.433, 1.418, 19.093], [4.384, 1.844, 13.305], [10.246, 3.848, 22.333], [3.402, 9.724, 17.799], [8.494, 2.554, 22.705], [8.526, 1.666, 14.263], [1.496, 1.185, 21.227], [5.015, 1.238, 19.07], [4.995, 7.807, 22.713], [3.246, 3.847, 22.33], [3.732, 1.968, 16.792], [4.997, 1.184, 21.227], [8.388, 3.734, 18.357], [1.482, 6.629, 19.184], [1.052, 9.134, 18.802], [3.244, 2.596, 20.744], [8.367, 5.192, 16.962], [2.567, 4.254, 17.903], [1.5, 4.994, 22.764], [3.246, 0.069, 20.942], [8.496, 6.44, 21.244], [1.495, 2.554, 22.698], [3.245, 6.851, 17.104], [2.729, 0.583, 13.817], [8.496, 10.251, 22.761], [10.246, 5.324, 20.952], [6.682, 2.789, 18.524], [10.245, 9.104, 22.34], [3.133, 2.509, 18.61], [4.073, 4.635, 15.683], [4.996, 2.553, 22.699], [10.238, 2.6, 20.746], [10.214, 0.693, 14.879], [4.996, 4.993, 22.763], [10.285, 7.484, 18.456], [10.237, 7.851, 20.758], [8.493, 7.808, 22.719], [9.431, 9.235, 14.954], [6.744, 2.597, 20.745], [4.503, 0.126, 15.169], [8.495, 1.187, 21.23], [6.888, 7.7, 18.573], [4.998, 6.436, 21.241], [6.747, 3.846, 22.332], [7.249, 6.902, 16.792], [6.292, 9.425, 17.894], [10.266, 8.557, 11.775], [4.925, 0.234, 17.246], [3.246, 9.102, 22.336], [6.748, 5.322, 20.949], [1.497, 10.25, 22.758], [10.246, 0.215, 18.577], [4.995, 10.249, 22.759], [1.493, 7.808, 22.711], [8.498, 4.995, 22.765], [4.374, 5.192, 17.665], [5.221, 2.947, 15.458], [6.746, 9.102, 22.339], [6.233, 4.363, 16.92], [1.496, 6.437, 21.241], [6.747, 0.069, 20.945], [3.244, 7.847, 20.756], [8.498, 6.514, 19.11], [6.072, 6.003, 14.62], [10.019, 3.867, 19.273], [1.37, 1.759, 14.495], [8.48, 1.191, 19.148], [7.436, 10.279, 18.994], [1.329, 9.654, 14.481], [7.732, 8.607, 15.706], [8.287, 3.651, 13.761], [8.508, 5.055, 15.06], [6.379, 1.767, 16.768], [10.216, 0.893, 16.76], [4.453, 8.0, 9.652], [1.632, 5.701, 15.888], [9.381, 5.883, 13.5]]}, "notes_on_the_results": {"known_limit": "Where our DFT code holds a lanthanide's 4f shell in the core, it uses pslibrary's PAW files with an added f projector. That projector was set by agreement with VASP, so a repeat in VASP isn't wholly independent. "}, "run_times": ["melt and quench of 2 cells with the learned potential PET-MAD, 64 runs (158 atoms): 2,025 to 6,160 s each on 4 vCPUs (AMD EPYC, Intel Xeon).", "r²SCAN relaxation in our DFT code, 128 runs (158 atoms): 114 to 981 s each on 16 vCPUs (AMD EPYC, Intel Xeon).", "HSE06 single point in our DFT code, 4 runs (158 atoms): 711 to 928 s each on 16 vCPUs (Intel Xeon)."]}